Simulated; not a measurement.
{"fragment": "Cl", "formula": "Cl", "covered_by": "CO*, 4 in the cell, or 3.4 a nm²", "face": "CoSi(100)", "about": "Part of a network of reactions for the thermal atomic layer deposition of CoSi on itself. The slab was cut from the crystal at rev-vdW-DF2's lattice (a = 4.419 Å), and is 7.5 Å thick, with its lowest 50% of atoms held and Co and Si outermost. In rev-vdW-DF2 it had the lowest surface energy, by only 1 to 3%, of 29 endings of 6 low-index faces that aren't polar, each in its smallest cell, at chemical potentials midway between those of the film's equilibria with its two neighbouring solids. In rev-vdW-DF2's tests of this slab with Cl, CO and an adatom, a finer k-mesh than the energies' moved an energy of adsorption by up to 0.008 eV (0.5%), a wider cell (where the site was the same) by 0.005 eV (0.3%), and more held layers by 0.01 eV (0.7%), where the percentages are of those energies' mean size. The clean slab has no moment in rev-vdW-DF2, but r²SCAN+rVV10 has a magnetic state that is 20 meV an atom lower, which isn't used.", "method": "Plane-wave PAW DFT in our DFT code. rev-vdW-DF2 made the structures and vibrations, from starts that learned potentials proposed, and r²SCAN+rVV10, optB88-vdW and RPBE are single points on those structures. optB88-vdW is close kin to rev-vdW-DF2, so their agreement shows little. RPBE has no dispersion, so it binds large fragments too weakly, to the slab and to each other. A star marks what is adsorbed. Energies are electronic, with no zero-point energy unless they say so. PET-MAD ran with D3 dispersion. The slab is Co48Si48, with its lowest 48 atoms held, in a cell of 1.17 nm² by 22.5 Å, with a dipole correction. Its k-mesh is 2×2 shifted for structures and 3×3 for energies, which are extrapolated from a Gaussian smearing of 0.2 eV. Each energy had a search for lower electronic states. rev-vdW-DF2's also tested for a magnet, and the other methods have spin only where it found one. In a bond or a structure the slab's atoms are marked (s) and the layer's (l), and z is from the slab's highest atom under the layer alone. Atoms count as bonded within 1.22 times the sum of their covalent radii plus 0.1 Å, and hollows of different stacking aren't told apart. Wavenumbers are with the slab held still, so by the reduced mass the stretch of a bond to one of its atoms is too low, by up to about half where that atom is much the lighter. The layer is held still too, so the stretch of a heavy atom's bond to one of its light atoms can be several times too low. The layer's copies are spectators, and whatever the equation names is added to them. Every structure has that same count, which stay whole on the slab but are arranged anew, and its energy is taken against the layer alone, as its own search arranged it, which needn't be the lowest way. What is added can squeeze the spectators into the rest of a small cell, which can cost more than on a wide face at this coverage. Only a metal atom that is added, bare or in a complex, may bond to spectators, and not if one of its ligands is their like. Any other bond to one counts as another species, and so as another step. Whether such a layer would form, or last at a process's temperature, isn't tested here.", "the_layer_alone_in_rev-vdW-DF2": {"copies_by_their_bonds": {"C to 1 Co": 4}}, "known_errors": ["Against 9 binding energies of H, O and small molecules on Ru, Rh and Ir, derived from measurements, the mean absolute error was 0.33 eV (29% of the mean size) in rev-vdW-DF2, 0.49 (43%) in r²SCAN+rVV10, 0.33 (29%) in optB88-vdW and 0.29 (25%) in RPBE. In rev-vdW-DF2, all of them were too strong. RPBE's error is mostly that of NH₃ and two alkanes, which it binds too weakly or not at all. In rev-vdW-DF2, 7 differences between them of over 0.2 eV (0.61 on average) were 25% off, and 100% had the right sign. So rev-vdW-DF2 missed our pass mark (0.2 eV and 25%, with differences under 50% off and 85% right in sign). Trends between faces are barely tested. No measured case had a halogen, a precursor or a large ligand, or was on Mo or a compound.", "That check is of clean faces. Among spectators only two values were checked, water's binding among O on Ru and CO's barrier to burning among O on Rh (with 0.44 of a layer, against the measured 0.5), and the mean absolute error was 0.18 eV (20% of the mean size) in rev-vdW-DF2, 0.33 (37%) in r²SCAN+rVV10, 0.18 (21%) in optB88-vdW and 0.27 (30%) in RPBE. These are too few for a pass.", "A lower arrangement may exist. A fragment that is no step's reactant has seldom had such a start.", "Of 161 random states and tops on covered faces, a search twice as long from another seed found one lower by over 0.1 eV for 29 (18%), by 1.12 eV at most, and only a higher one for 25. It found one for 1 of the 2 that had none.", "In 14 random cases with no spin in the narrower cells, VASP's r²SCAN+rVV10 gave the saddles' heights over their two ends within 0.008 eV of this program's on average (1.0% of their mean size), and 0.04 eV at worst."], "search": "The learned potential PET-MAD relaxed 68 starts, and then 32 changes to the lowest. Another learned potential relaxed the lowest again. DFT relaxed 5 of the proposed structures.", "reaction": "Cl(g) → Cl*", "its_energy_eV": {"covered": {"rev-vdW-DF2": -3.53, "r²SCAN+rVV10": -3.62, "optB88-vdW": -3.5, "RPBE": -3.03, "range": "0.59 eV, 17% of their mean size (0.12 eV without RPBE)", "signs": "agree"}, "clean": {"rev-vdW-DF2": -3.45, "r²SCAN+rVV10": -3.55, "optB88-vdW": -3.41, "RPBE": -3.01}}, "rise_from_the_clean_face_eV": {"rev-vdW-DF2": -0.08, "r²SCAN+rVV10": -0.08, "optB88-vdW": -0.09, "RPBE": -0.02, "range": "0.07 eV, of values near zero (0.01 eV without RPBE)", "signs": "too near zero to tell"}, "in_rev-vdW-DF2": {"bonded": "Cl to 1 Co and 1 Si", "bonded_on_the_clean_face": "Cl to 1 Co and 1 Si", "bonds_to_the_slab_Å": {"Cl1–Si(s)": [2.21], "Cl1–Co(s)": [2.42]}, "bader_charge_e": -0.65, "work_function_eV": {"the_layer_alone": 5.53, "with_it": 5.61}, "wavenumbers_cm-1": "91 126 259", "to_the_nearest_spectators_Å": ["Cl1–C(l) 3.44", "Cl1–C(l) 4.84", "Cl1–C(l) 5.41"], "structure_Å": "Cl1 0.00 0.00 1.89; Si(s) 0.68 -0.84 -0.03; Co(s) -0.38 1.33 -0.10; C(l) 2.98 -1.72 1.74; C(l) -0.24 -4.83 1.76; C(l) 2.91 4.56 1.75"}, "run_times": ["a search for a fragment's layers with the learned potential PET-MAD (132 atoms): 5,881 s on 16 vCPUs (AMD EPYC).", "anneals by molecular dynamics, and relaxations with a learned potential, and not DFT (104 atoms): 109 s on one shared H100.", "relaxations with a learned potential, and not DFT, 2 runs (104 to 105 atoms): 1 s each on one shared H100.", "rev-vdW-DF2 relaxation of a slab in our DFT code, 9 runs (104 to 105 atoms): 86 to 294 s each on 16 vCPUs (AMD EPYC, Intel Xeon).", "rev-vdW-DF2 single point on a slab in our DFT code, with a search for lower electronic states, 4 runs (104 to 105 atoms): 27 to 1,354 s each on 16 vCPUs (AMD EPYC, Intel Xeon).", "a search for a fragment's poses with the learned potential PET-MAD (97 atoms): 96 s on 16 vCPUs (AMD EPYC).", "a search for a fragment's poses among spectators with the learned potential PET-MAD (105 atoms): 378 s on 16 vCPUs (Intel Xeon).", "r²SCAN+rVV10 single point on a slab in our DFT code, with a search for lower electronic states, 2 runs (104 to 105 atoms): 168 to 336 s each on 16 vCPUs (AMD EPYC, Intel Xeon).", "optB88-vdW single point on a slab in our DFT code, with a search for lower electronic states, 2 runs (104 to 105 atoms): 62 to 94 s each on 16 vCPUs (AMD EPYC, Intel Xeon).", "RPBE single point on a slab in our DFT code, with a search for lower electronic states, 2 runs (104 to 105 atoms): 46 to 93 s each on 16 vCPUs (AMD EPYC, Intel Xeon).", "rev-vdW-DF2 force constants of an adsorbate by finite differences in our DFT code (105 atoms): 255 s on 16 vCPUs (Intel Xeon)."]}